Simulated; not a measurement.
{"formula": "Na2SrWF8", "space_group": "Pmmm", "property": "effective masses", "method": {"name": "r²SCAN+U without spin–orbit coupling or phonons, as the bare bands' conductivity masses, averaged over each edge's carriers at 300 K", "program": "The DFT code and BoltzTraP2 26.3.1"}, "notes": ["A carrier's mass is the harmonic mean over directions.", "The distance to the next band is the least at one k-point, among the states within 0.1 eV of the edge.", "A density-of-states mass is that of one band with both spins which would hold as many carriers.", "Spin–orbit coupling on its heavy atoms can change the masses markedly.", "The moments are held in their order, which a real crystal may have lost at 300 K. Another order, even of nearly the same energy, can halve or double a heavy mass.", "Values are capped at 50 mₑ. A heavier mass is only rough, and the interpolation's noise can make it far too light.", "These masses can depend strongly on the U, and with the same U two codes differed by a quarter in one of our tests. Real carriers in such a crystal may hop as small polarons, which are left out.", "Coordinates of k are in the reciprocal axes of the conventional cell.", "The remaining notes are on the crystal's structure and ground state.", "The gap in r²SCAN+U may be too narrow, but a U on Mo or W can also open a gap in a crystal that is really a metal.", "The magnetic orders were compared without spin–orbit coupling, which is strong on W, and can change which is lowest.", "r²SCAN+U can choose the wrong magnetic order, or give one to a crystal that really has none."], "caution": "Some of these results are doubtful; see the notes after them.", "structure": {"cell": {"a": 3.7, "b": 5.561, "c": 7.742}, "sites": [["Na", "2q", 0, 0, 0.2403], ["Sr", "1f", 0.5, 0.5, 0], ["W", "1h", 0.5, 0.5, 0.5], ["F", "2m", 0, 0.2364, 0], ["F", "2n", 0, 0.2955, 0.5], ["F", "4v", 0.5, 0.2748, 0.2923]], "relaxed_in": "r²SCAN+U (U = 3 eV on W)", "starting_structure": "a calculated one from the Alexandria database"}, "values": {"electron_mass_mₑ": 1.9, "electron_masses_by_direction_mₑ": {"along a": 0.63, "along b": 44, "along c": "over 50"}, "electron_density_of_states_mass_mₑ": 4.0, "effective_density_of_conduction_states_at_300_K_per_cm3": 2e+20, "conduction_bottom_at": "zone-boundary point k = (0.5, 0.5, 0)", "distance_to_the_next_conduction_band_of_its_spin_eV": 1.49, "distance_to_the_conduction_bottom_of_the_other_spin_eV": 0.83, "hole_mass_mₑ": 5.4, "hole_masses_by_direction_mₑ": {"along c": 4.0, "along a": 5.4, "along b": 8.5}, "hole_density_of_states_mass_mₑ": 3.8, "effective_density_of_valence_states_at_300_K_per_cm3": 1.9e+20, "valence_top_at": "zone-boundary point k = (0, 0.5, 0.5)", "distance_to_the_next_valence_band_of_its_spin_eV": 0.2, "distance_to_the_valence_top_of_the_other_spin_eV": 1.38}, "ground_state": {"method": "r²SCAN+U", "program": "dft", "energy_above_hull_meV_per_atom": 50, "magnetic_order": "ferromagnetic", "kind_of_order_is_decided_in_this_method": false}, "notes_on_the_results": {"notes": ["Electrons, whose edge lies at the zone-boundary point k = (0.5, 0.5, 0): 0.63 mₑ along a, 44.5 along b and 260 along c, with a harmonic mean of 1.87. Their density-of-states mass, that of one band with both spins which would hold as many carriers as all their valleys do, is 4.03 mₑ. At the edge's own wavevector, the next band of its spin lies 1.80 eV higher. Among the states within 0.1 eV of the edge, that vertical distance falls to about 1.49 eV. The other spin's edge lies about 0.83 eV higher.", "The remaining notes are on the crystal's structure and ground state.", "The magnetic order is undecided, since the lowest states are too close to rank with confidence.", "The gap depends on the order: in r²SCAN+U and on the same k-points, another state, with opposed spins and no net moment, has a gap that is 0.11 eV wider.", "A U works against bonds between atoms of Mo or W, and favours moments in their place. In this crystal, atoms of Mo or W have moments, and their polyhedra share edges or faces. Not all such neighbours really bond. But if these do, their moments, their couplings and the gap may be false, and a form with shorter bonds may be more stable."], "on_the_method": {"known_error": "We have no test on magnets or on bands as narrow as its holes', whose masses depend strongly on the functional and the U, and whose real carriers often hop as small polarons."}}, "run_times": {"this_property": ["r²SCAN+U single point with band energies, 5 runs (12 atoms, 240 k-points, spin-polarised): from 10 s (bands at 320 k-points) to 25 s (bands at 279 k-points) on 16 vCPUs, summing to 91 s.", "BoltzTraP2, band interpolation and Boltzmann transport (12 atoms, 3 bands, 559 irreducible k-points): 5 s on 4 vCPUs (AMD EPYC).", "Together these used 25 vCPU-minutes."]}}